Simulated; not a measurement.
{"formula": "Ba2SrNbO6", "space_group": "P2_1/c", "property": "electric field gradients and quadrupole couplings", "method": {"name": "r²SCAN", "program": "dft", "known_error": "In our tests on 74 crystals, none a known magnet or with a U, 83 quadrupole couplings lay typically 10% from the measured ones, but small ones can be far off, and in four salts with nearly degenerate d orbitals Fe's Mössbauer splittings were mostly 1.6 to 3 times too large."}, "notes": ["The gradients are for atoms at rest. Vzz is the tensor's principal value of largest size. A coupling is the size of eQVzz/h, for the isotope's tabulated quadrupole moment Q (Stone, IAEA, INDC(NDS)-0833, 2021). A site's number counts its element's sites in the structure's order.", "The gradients are those of the magnetic state, whose order, uneven filling of the orbitals or slight distortion can give a site a gradient or an asymmetry that the structure's symmetry forbids. Where it makes a site's atoms differ, the largest is given. An NQR line leaves out the hyperfine field of that order, which would split it.", "The remaining notes are on the crystal's structure and ground state.", "r²SCAN can give a metal moments that are too large, or that the real one lacks, and can choose the wrong order."], "caution": "Some of these results are doubtful; see the notes after them.", "values": {"sites": {"Ba": {"Vzz_1e21_V_per_m2": -6.0, "asymmetry": 0.23, "isotope": "137Ba", "quadrupole_coupling_size_MHz": 34.2, "highest_NQR_line_MHz": 17.3}, "Sr": {"Vzz_1e21_V_per_m2": 2.42, "asymmetry": 0.69, "isotope": "87Sr", "quadrupole_coupling_size_MHz": 17.8, "highest_NQR_line_MHz": 2.85}, "Nb": {"Vzz_1e21_V_per_m2": -1.83, "asymmetry": 0.85, "Vzz_axis": "at 19° to its shortest bond (to O)", "isotope": "93Nb", "quadrupole_coupling_size_MHz": 14.2, "highest_NQR_line_MHz": 2.22}, "O1": {"Vzz_1e21_V_per_m2": 4.67, "asymmetry": 0.43, "isotope": "17O", "quadrupole_coupling_size_MHz": 2.89, "highest_NQR_line_MHz": 0.839}, "O2": {"Vzz_1e21_V_per_m2": -2.6, "asymmetry": 0.58, "isotope": "17O", "quadrupole_coupling_size_MHz": 1.61, "highest_NQR_line_MHz": 0.457}, "O3": {"Vzz_1e21_V_per_m2": 4.93, "asymmetry": 0.43, "isotope": "17O", "quadrupole_coupling_size_MHz": 3.05, "highest_NQR_line_MHz": 0.885}}}, "structure": {"cell": {"a": 6.128, "b": 6.188, "c": 10.579, "beta": 125.05}, "sites": [["Ba", "4e", 0.2586, 0.0324, 0.7489], ["Sr", "2a", 0, 0, 0], ["Nb", "2d", 0.5, 0, 0.5], ["O", "4e", 0.1991, 0.0246, 0.2776], ["O", "4e", 0.2842, 0.6938, 0.0383], ["O", "4e", 0.3561, 0.2453, 0.0464]], "relaxed_in": "r²SCAN", "starting_structure": "a calculated one from the Alexandria database"}, "ground_state": {"method": "r²SCAN", "program": "dft", "energy_above_hull_meV_per_atom": 90, "magnetic_order": "ferromagnetic", "kind_of_order_is_decided_in_this_method": false}, "notes_on_the_results": {"notes": ["By Löwdin's projections, Nb's d orbitals hold 3.04 electrons, and dxy + dx²−y² − (dxz + dyz)/2 − dz² is −0.02, with z along the axis of Vzz. These counts move charge from anions to cations, so they compare only between sites with like neighbours, and to about 0.03 electron. A positive imbalance makes Vzz more positive, but uneven p orbitals, which aren't counted, often outweigh it.", "At Ba, Sr, O1, O2 and O3, a coarser mesh of k-points may change the gradient by up to a quarter, or by 0.04 × 10²¹ V/m² where it is small.", "Where the asymmetry is near 1, Vzz's sign and axis say little.", "The remaining notes are on the crystal's structure and ground state.", "The magnetic order is undecided, since the lowest states are too close to rank with confidence.", "The crystal's carriers and moments are those of holes in its anions' p bands. A functional without exact exchange spreads such holes too far, and so can a hybrid on the same symmetric structure. A real crystal would probably trap them, on single anions or in bonds between two, and not be a magnetic metal."]}, "run_times": {"this_property": ["r²SCAN single point with electric field gradients, 2 runs (20 atoms, spin-polarised): 58 s (280 k-points) and 2.2 min (576 k-points) on 16 vCPUs.", "r²SCAN single point (20 atoms, 280 k-points, spin-polarised): 73 s on 16 vCPUs (AMD EPYC).", "Together these used 71 vCPU-minutes."]}}